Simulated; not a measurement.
{"step": "SiH2I2* → SiHI2* + H*", "covered_by": "Ni*, 18 in the cell, or 15.6 a nm²", "face": "NiSi₂(111)", "about": "Part of a network of reactions for the thermal atomic layer deposition of NiSi2 on itself. The slab was cut from the crystal at rev-vdW-DF2's lattice (a = 5.437 Å), and is 10.9 Å thick, with its lowest 50% of atoms held and Si outermost. In rev-vdW-DF2 it had the lowest surface energy of 18 endings of 9 low-index faces that aren't polar, each in its smallest cell, at chemical potentials midway between those of the film's equilibria with its two neighbouring solids. In rev-vdW-DF2's tests of this slab with Cl, CO and an adatom, a finer k-mesh than the energies' moved an energy of adsorption by up to 0.02 eV (2.5%), a wider cell (where the site was the same) by 0.009 eV (1.1%), and more held layers by 0.01 eV (1.2%), where the percentages are of those energies' mean size.", "method": "Plane-wave PAW DFT in our DFT code. rev-vdW-DF2 made the structures and vibrations, from starts that learned potentials proposed, and r²SCAN+rVV10, optB88-vdW and RPBE are single points on those structures. optB88-vdW is close kin to rev-vdW-DF2, so their agreement shows little. RPBE has no dispersion, so it binds large fragments too weakly, to the slab and to each other. A star marks what is adsorbed. Energies are electronic, with no zero-point energy unless they say so. PET-MAD ran with D3 dispersion. The slab is Ni36Si72, with its lowest 54 atoms held, in a cell of 1.15 nm² by 30 Å, with a dipole correction. Its k-mesh is 2×2 shifted for structures and 3×3 shifted for energies, which are extrapolated from a Gaussian smearing of 0.2 eV. Each energy had a search for lower electronic states. rev-vdW-DF2's also tested for a magnet, and the other methods have spin only where it found one. But r²SCAN+rVV10, which favours magnets, was tried with spin on this layer in any case. In a bond or a structure the slab's atoms are marked (s) and the layer's (l), and z is from the slab's highest atom under the layer alone. Atoms count as bonded within 1.22 times the sum of their covalent radii plus 0.1 Å, and hollows of different stacking aren't told apart. Wavenumbers are with the slab held still, so by the reduced mass the stretch of a bond to one of its atoms is too low, by up to about half where that atom is much the lighter. The layer is held still too, so the stretch of a heavy atom's bond to one of its light atoms can be several times too low. The layer serves as the surface. Its atoms stay near their places in the lowest arrangement found in which all touch the slab, and none of the slab's moves by over about 1.8 Å. Each energy is taken against that layer alone. Whatever the equation names is added to the whole layer. Whether such a layer would form, or last at a process's temperature, isn't tested here. Each reactant and product is at its lowest found, in a cell of its own with the whole layer.", "the_layer_alone_in_rev-vdW-DF2": {"copies_by_their_bonds": {"Ni to 3 Ni and 4 Si": 9, "Ni to 1 Ni and 3 Si": 9}, "contacts_of_bonding_length_between_copies": {"Ni–Ni": 27}, "it_rebuilds_the_face": "It moves atoms of the slab by up to about 1.4 Å."}, "search": "The learned potential PET-MAD began 18 scans and 40 guesses with the bonds half made, and refined the lowest. DFT tried 1 of its lowest paths, and a lower one may exist. Moves between sites are taken to be faster than the step.", "known_errors": ["Against 15 barriers of small molecules on Ru, Rh, Ir and NiAl, derived from measurements (three are those of functionals that match molecular beams, one of them RPBE), the mean absolute error was 0.41 eV (46% of the mean size) in rev-vdW-DF2, 0.50 (55%) in r²SCAN+rVV10, 0.35 (39%) in optB88-vdW and 0.16 (18%) in RPBE. On average rev-vdW-DF2 put the 7 from the gas 0.56 eV (77%) too low, the 5 splittings on the surface 0.29 eV (31%) too low and the 3 recombinations 0.28 eV (22%) too high. In rev-vdW-DF2, 29 differences between them of over 0.2 eV (0.87 on average) were 58% off, and 86% had the right sign. So rev-vdW-DF2 missed our pass mark (0.2 eV and 25%, with differences under 50% off and 85% right in sign). RPBE met it. Trends between faces are barely tested. No measured case had a halogen, a precursor or a large ligand, or was on Mo or a silicide.", "That check is of clean faces. Among spectators only two values were checked, water's binding among O on Ru and CO's barrier to burning among O on Rh (with 0.44 of a layer, against the measured 0.5), and the mean absolute error was 0.18 eV (20% of the mean size) in rev-vdW-DF2, 0.33 (37%) in r²SCAN+rVV10, 0.18 (21%) in optB88-vdW and 0.27 (30%) in RPBE. These are too few for a pass.", "A lower arrangement may exist. A fragment that is no step's reactant has seldom had such a start.", "Of 161 random states and tops on covered faces, a search twice as long from another seed found one lower by over 0.1 eV for 29 (18%), by 1.12 eV at most, and only a higher one for 25. It found one for 1 of the 2 that had none.", "In 14 random cases with no spin in the narrower cells, VASP's r²SCAN+rVV10 gave the saddles' heights over their two ends within 0.008 eV of this program's on average (1.0% of their mean size), and 0.04 eV at worst."], "outcome": "The top is a saddle that was converged on DFT's forces, with a negative curvature along its mode. DFT relaxations from its two sides gave the structures before and after it. Those could stop at 0.05 eV/Å, so either may be a shelf and no true minimum.", "top_above_the_reactants_eV": {"covered": {"rev-vdW-DF2": 0.06, "r²SCAN+rVV10": 0.09, "optB88-vdW": 0.05, "RPBE": 0.08, "range": "0.04 eV, of values near zero (0.04 eV without RPBE)"}, "clean": {"r²SCAN+rVV10": 0.77, "optB88-vdW": 0.71, "RPBE": 0.76}}, "top_above_the_free_molecule_eV": {"covered": {"rev-vdW-DF2": -2.58, "r²SCAN+rVV10": -2.99, "optB88-vdW": -2.36, "RPBE": -1.21, "range": "1.78 eV, 78% of their mean size (0.63 eV without RPBE)", "signs": "agree"}, "clean": {"r²SCAN+rVV10": 0.23, "optB88-vdW": 0.06, "RPBE": 1.01}}, "top_above_the_products_eV": {"covered": {"rev-vdW-DF2": 0.03, "r²SCAN+rVV10": 0.18, "optB88-vdW": -0.03, "RPBE": 0.15, "range": "0.21 eV, of values near zero (0.21 eV without RPBE)"}, "clean": {"r²SCAN+rVV10": 1.84, "optB88-vdW": 1.58, "RPBE": 1.54}}, "reaction_energy_eV": {"covered": {"rev-vdW-DF2": 0.03, "r²SCAN+rVV10": -0.09, "optB88-vdW": 0.08, "RPBE": -0.07, "range": "0.17 eV, of values near zero (0.17 eV without RPBE)", "signs": "differ"}, "clean": {"rev-vdW-DF2": -0.88, "r²SCAN+rVV10": -1.07, "optB88-vdW": -0.87, "RPBE": -0.78}}, "rise_of_the_top_from_the_clean_face_eV": {"r²SCAN+rVV10": -3.22, "optB88-vdW": -2.42, "RPBE": -2.22, "signs": "agree"}, "rates": {"about": "By transition-state theory, at kT/h over the highest in free energy of the top and the two sides, with no tunnelling, diffusion or count of equivalent paths. Where two fragments meet, a constant is per site, and is to be multiplied by both coverages. The adsorbate's atoms vibrate harmonically on a rigid slab, with imaginary modes and those under 50 cm⁻¹ raised to that, which understates the entropy of what is loosely bound. They leave out the layer's own vibrations and the entropy of its arrangements.", "°C": [200, 300, 400], "forward": {"rev-vdW-DF2_zero_point_change_to_the_top_eV": -0.03, "rev-vdW-DF2_prefactor_over_the_top_at_300_°C_per_s": "9.4e+12", "log10_rate_constant_per_s": {"rev-vdW-DF2": [12.4, 12.5, 12.6], "r²SCAN+rVV10": [12.2, 12.4, 12.5], "optB88-vdW": [11.8, 12.1, 12.2], "RPBE": [12.4, 12.5, 12.6], "range": [0.6, 0.4, 0.4], "range_without_RPBE": [0.6, 0.4, 0.4]}}, "backward": {"rev-vdW-DF2_zero_point_change_to_the_top_eV": -0.04, "rev-vdW-DF2_prefactor_over_the_top_at_300_°C_per_s": "1.5e+13", "log10_rate_constant_per_s": {"rev-vdW-DF2": [13.0, 13.1, 13.1], "r²SCAN+rVV10": [11.6, 11.9, 12.1], "optB88-vdW": [13.0, 13.1, 13.1], "RPBE": [11.9, 12.2, 12.4], "range": [1.4, 1.2, 1.0], "range_without_RPBE": [1.4, 1.2, 1.0]}}, "from_the_gas": {"about": "Of an ideal gas that is trapped at every collision, and then either leaves or takes this step, on 15 sites a nm².", "collisions_per_site_and_s_at_10_Pa": [4800.0, 4400.0, 4000.0], "log10_chance_per_collision": {"rev-vdW-DF2": [0.0, 0.0, 0.0], "r²SCAN+rVV10": [0.0, 0.0, 0.0], "optB88-vdW": [0.0, 0.0, 0.0], "RPBE": [0.0, 0.0, 0.0], "range": [0.0, 0.0, 0.0], "range_without_RPBE": [0.0, 0.0, 0.0]}}}, "in_rev-vdW-DF2": {"apart": {"SiH2I2*": "I to 1 Ni (×2); Si to 3 Ni and 1 Si; H to 1 Ni (×2)", "H*": "H to 1 Ni and 1 Si", "SiHI2*": "I to 1 Ni (×2); Si to 4 Ni; H to 1 Ni"}, "along_the_path": {"before": {"eV_against_the_top_on_the_structures_mesh": -0.06, "parting_Si2–H4_Å": 1.77, "bonded": "I to 1 Ni (×2); Si to 3 Ni and 1 Si; H to 1 Ni (×2)"}, "top": {"eV_against_the_top_on_the_structures_mesh": 0.0, "parting_Si2–H4_Å": 2.42, "bonded": "I to 1 Ni (×2); Si to 3 Ni and 1 Si; H to 1 Ni (×2)"}, "after": {"eV_against_the_top_on_the_structures_mesh": -0.03, "parting_Si2–H4_Å": 2.81, "bonded": "I to 1 Ni (×2); Si to 3 Ni and 1 Si; H to 1 Ni; H to 1 Ni and 1 Si"}}, "at_the_top": {"bonds_to_the_slab_Å": {"I1–Ni(l)": [2.61], "Si2–Ni(l)": [2.23, 2.29, 2.69], "Si2–Si(s)": [2.72], "H3–Ni(l)": [1.57], "H4–Ni(l)": [1.49], "I5–Ni(l)": [2.59]}, "own_bonds_Å": {"I1–Si2": 2.65, "Si2–H3": 1.7, "Si2–I5": 2.72}, "bader_charge_e": -0.1, "bader_charges_e": {"I1": -0.31, "Si2": 1.08, "H3": -0.42, "H4": -0.15, "I5": -0.31}, "work_function_eV": {"the_layer_alone": 4.96, "with_it": 4.94}, "wavenumbers_cm-1": "218i 42 44 59 67 89 103 206 256 305 394 495 998 1589 1870", "structure_Å": "I1 0.00 0.00 3.12; Si2 2.05 1.11 1.87; H3 2.94 -0.32 2.12; H4 1.16 3.37 1.93; I5 4.12 2.39 3.08; Ni(l) -0.73 -0.51 0.67; Si(s) 3.15 1.73 -0.55; Ni(l) 1.16 0.59 -0.62; Ni(l) 1.23 2.74 0.58; Ni(l) 3.09 -0.45 0.56; Ni(l) 4.94 2.77 0.66"}}, "notes": ["SiH2I2* is bound differently on the clean face (no bond to the slab), so the two faces' values are of unlike states.", "The two faces' tops are bound in unlike ways, so their difference includes a change of path.", "Where a top lies below the reactants or the products, the barrier is only the rise to the higher of those."], "doubts": ["Some of these results are doubtful; see the notes after them."], "notes_on_the_results": {"doubts": ["In rev-vdW-DF2 1 of 2 starts of SiH2I2* didn't stay as they were. The lowest of those became SiHI2* + H*, 0.40 eV above the given state, which may be short-lived.", "On PET-MAD 13 of 112 starts of SiH2I2* broke up, so it may split as it lands. Its state is only the lowest that stayed whole."]}, "run_times": ["a search for a fragment's layers with the learned potential PET-MAD (135 atoms): 3,081 s on 16 vCPUs (AMD EPYC).", "anneals by molecular dynamics, and relaxations with a learned potential, and not DFT (126 atoms): 50 s on one shared H100.", "relaxations with a learned potential, and not DFT (126 atoms): 1 s on one shared H100.", "rev-vdW-DF2 relaxation of a slab in our DFT code, 3 runs (126 atoms): 65 to 209 s each on 16 vCPUs (AMD EPYC).", "rev-vdW-DF2 single point on a slab in our DFT code, with a search for lower electronic states, 4 runs (126 to 131 atoms): 41 to 988 s each on 16 vCPUs (AMD EPYC, Intel Xeon).", "a search for a fragment's poses with the learned potential PET-MAD (131 atoms): 1,625 s on 16 vCPUs (Intel Xeon).", "a search for a step's saddles with the learned potential PET-MAD (131 atoms): 1,511 s on 16 vCPUs (Intel Xeon).", "rev-vdW-DF2 search for a saddle and its ends in our DFT code, with the learned potential PET-MAD choosing the steps (131 atoms): 1,183 s on 16 vCPUs (Intel Xeon).", "r²SCAN+rVV10 single point on a slab in our DFT code, with a search for lower electronic states, 2 runs (126 to 131 atoms): 239 to 452 s each on 16 vCPUs (AMD EPYC, Intel Xeon).", "optB88-vdW single point on a slab in our DFT code, with a search for lower electronic states, 2 runs (126 to 131 atoms): 55 to 110 s each on 16 vCPUs (AMD EPYC, Intel Xeon).", "RPBE single point on a slab in our DFT code, with a search for lower electronic states, 2 runs (126 to 131 atoms): 54 to 60 s each on 16 vCPUs (AMD EPYC).", "r²SCAN+rVV10 single point on a slab in our DFT code, with a search for lower electronic states, 2 runs (126 to 131 atoms): 429 to 729 s each on 32 vCPUs (AMD EPYC, Intel Xeon).", "rev-vdW-DF2 force constants of an adsorbate by finite differences in our DFT code (131 atoms): 669 s on 16 vCPUs (AMD EPYC)."]}